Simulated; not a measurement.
{"formula": "Nb2RhPt", "space_group": "I4/mmm", "property": "Bader charges", "method": {"name": "r²SCAN, with Bader's analysis of the density", "program": "our DFT code", "known_error": "In our tests on over 100 crystals, our DFT code's and VASP's mean charges of an element differed by 0.01 e in the median, and by about 0.3 e at most, in perchlorates, where our DFT code's match a calculation with all the electrons."}, "notes": ["A Bader charge is not an oxidation state: in a salt it's usually smaller, and in an alloy it also counts how the atoms share the space.", "Our own script averages the atoms' charges, and gives any maximum of the density on a bond between two like atoms of a non-metal or metalloid to those atoms.", "Electrons between the atoms, as in an electride, count as an atom's unless the density has a maximum there.", "The values leave out spin–orbit coupling."], "values": {"mean_charges_e": {"Nb": 1.09, "Rh": -0.82, "Pt": -1.35}, "mean_basin_volumes_Å3": {"Nb": 13.4, "Rh": 17.1, "Pt": 19.7}}, "structure": {"cell": {"a": 3.987, "c": 7.99}, "sites": [["Nb", "4d", 0, 0.5, 0.25], ["Rh", "2a", 0, 0, 0], ["Pt", "2b", 0, 0, 0.5]], "relaxed_in": "r²SCAN", "starting_structure": "a calculated one from the Alexandria database"}, "ground_state": {"method": "r²SCAN", "program": "our DFT code", "energy_above_hull_meV_per_atom": 0, "magnetic_order": "none"}, "run_times": {"this_property": ["Our DFT code, r²SCAN single point with Bader charges (4 atoms, 3,456 k-points): 20 s on 4 vCPUs (AMD EPYC)."]}}